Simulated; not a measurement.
{"formula": "Tl3In3VBr8", "space_group": "R-3m", "property": "altermagnetism and spin splitting", "method": {"name": "r²SCAN+U+rVV10 (U = 1 eV on V)", "program": "dft", "known_error": "Its classing of a given order agreed with a second analysis for all 137 antiferromagnets in our tests, so it is as sure as the calculated order and structure."}, "notes": ["These values belong to the calculated collinear order, which may well not be the real one, and another order would have others.", "The values leave out spin–orbit coupling.", "The remaining notes are on the crystal's structure and ground state.", "In our tests on five chlorides and bromides, the gap in r²SCAN with a U was up to 1.5 eV too narrow.", "With spin–orbit coupling a gap in r²SCAN+U+rVV10 is usually too narrow, so it needn't be nearer the real one than the gap without.", "r²SCAN+U+rVV10 can choose the wrong magnetic order, or give one to a crystal that really has none."], "caution": "The crystal's structure or ground state is in some doubt; see the notes after the results.", "structure": {"cell": {"a": 9.18, "c": 22.548}, "sites": [["Tl", "9d", 0.5, 0, 0.5], ["In", "9e", 0.5, 0, 0], ["V", "3a", 0, 0, 0], ["Br", "6c", 0, 0, 0.2509], ["Br", "18h", 0.1389, 0.8611, 0.0688]], "relaxed_in": "r²SCAN+U+rVV10 (U = 1 eV on V)", "starting_structure": "a calculated one from the Alexandria database"}, "values": {"is_altermagnet": false, "largest_spin_moment_within_a_sphere_μB": 2.62}, "ground_state": {"method": "r²SCAN+U+rVV10", "program": "dft", "energy_above_hull_meV_per_atom": 78, "magnetic_order": "antiferromagnetic", "kind_of_order_is_decided_in_this_method": false}, "notes_on_the_results": {"notes": ["In the calculated order, spins are opposed in 2/3 of the V–V pairs at 9.18 Å and in 1/3 at 9.20 Å. The real crystal's pattern can be another.", "It isn't an altermagnet, since a translation takes one spin's atoms to the other's, which makes the two spins' bands the same at every k-point. None of the orders that were searched is one.", "The remaining notes are on the crystal's structure and ground state.", "The magnetic order is undecided, since the lowest states are too close to rank with confidence. The spins lie 9.2 Å or more apart and hardly couple, so they would be paramagnetic at all but the lowest temperatures.", "The gap depends on the order: in r²SCAN+U+rVV10 and on the same k-points, another state, with a net moment of 3.0 μB per formula unit, has a gap that is 0.18 eV narrower.", "The ground state's band edges weren't searched for again with spin–orbit coupling, so its gap with that may be too wide."]}}